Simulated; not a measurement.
{"formula": "Nb2Fe3Si", "space_group": "P6_3/mmc", "property": "band gap", "method": {"name": "HSE06, without phonons or spin–orbit coupling", "program": "dft", "known_error": "In our tests HSE06 closed several narrow gaps, of up to 0.3 eV, and an optical one of 0.75 eV. A zero can also be false where the real crystal has a lower symmetry."}, "notes": ["The remaining notes are on the crystal's structure and ground state.", "r²SCAN can give a metal moments that are too large, or that the real one lacks, and can choose the wrong order."], "structure": {"cell": {"a": 4.821, "c": 7.979}, "sites": [["Nb", "4f", "1/3", "2/3", 0.0616], ["Fe", "6h", 0.8304, 0.6608, 0.25], ["Si", "2a", 0, 0, 0]], "relaxed_in": "r²SCAN", "starting_structure": "a calculated one, made by putting other elements into a structure from the Materials Project or the Crystallography Open Database and relaxing it with the learned potential PET-OMat"}, "values": {"band_gap_eV": 0.0}, "ground_state": {"method": "r²SCAN", "program": "dft", "energy_above_hull_meV_per_atom": 0, "band_gap_eV": 0.0, "magnetic_order": "antiferromagnetic"}, "run_times": {"this_property": ["HSE06 single point with band energies (12 atoms, 144 k-points, bands at 9 k-points, spin-polarised): 2.7 min on 16 vCPUs (AMD EPYC).", "HSE06 single point (12 atoms, 144 k-points, spin-polarised): 76 s on 16 vCPUs (AMD EPYC).", "Together these used 63 vCPU-minutes."]}}